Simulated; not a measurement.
{"formula": "Gd2CF2", "space_group": "P-3m1", "property": "electric field gradients and quadrupole couplings", "method": {"name": "r²SCAN", "program": "dft", "known_error": "In our tests on 74 crystals, none a known magnet or with a U, 83 quadrupole couplings lay typically 10% from the measured ones, but small ones can be far off, and in four salts with nearly degenerate d orbitals Fe's Mössbauer splittings were mostly 1.6 to 3 times too large."}, "notes": ["The gradients are for atoms at rest. Vzz is the tensor's principal value of largest size. A coupling is the size of eQVzz/h, for the isotope's tabulated quadrupole moment Q (Stone, IAEA, INDC(NDS)-0833, 2021).", "Spin–orbit coupling is left out, which can move the gradients at and beside Gd. In our tests it moved some heavy elements' by next to nothing, and Bi's in Bi₂Se₃ by over half.", "The gradient at Gd is less sure than the known error says: in our tests on three metals, Gd's was 0.4 to 1.6 times the measured one.", "The gradients are those of the magnetic state, whose order, uneven filling of the orbitals or slight distortion can give a site a gradient or an asymmetry that the structure's symmetry forbids. Where it makes a site's atoms differ, the largest is given. An NQR line leaves out the hyperfine field of that order, which would split it.", "The remaining notes are on the crystal's structure and ground state.", "The gap in r²SCAN is typically 20 to 30% too narrow, by our tests.", "r²SCAN can choose the wrong magnetic order, or give one to a crystal that really has none."], "values": {"sites": {"Gd": {"Vzz_1e21_V_per_m2": 4.74, "asymmetry": 0.07, "Vzz_axis": "along c (towards a neighbouring F)", "isotope": "155Gd", "quadrupole_coupling_size_MHz": 145, "highest_NQR_line_MHz": 72.8}, "C": {"Vzz_1e21_V_per_m2": -0.03, "asymmetry": 0.25}, "F": {"Vzz_1e21_V_per_m2": 0.29, "asymmetry": 0.03}}}, "structure": {"cell": {"a": 3.723, "c": 6.435}, "sites": [["Gd", "2d", "1/3", "2/3", 0.2146], ["C", "1a", 0, 0, 0], ["F", "2d", "1/3", "2/3", 0.6128]], "relaxed_in": "r²SCAN", "starting_structure": "a calculated one from the Materials Project"}, "ground_state": {"method": "r²SCAN", "program": "dft", "energy_above_hull_meV_per_atom": 0, "magnetic_order": "antiferromagnetic"}, "run_times": {"this_property": ["r²SCAN single point with electric field gradients (10 atoms, 288 k-points, spin-polarised): 26 s on 16 vCPUs (AMD EPYC)."]}}